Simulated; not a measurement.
{"formula": "CuMg6ZnO8", "space_group": "P4/mmm", "property": "surface energy and work function", "of": {"face": "(1 0 1)", "terminations": ["half a plane of Mg2O2, with CuMgO2 at 0.94 Å beneath it as cut", "half a plane of Mg2O2, with MgZnO2 at 0.94 Å beneath it as cut"]}, "method": {"name": "r²SCAN on a slab", "program": "dft", "known_error": "In our r²SCAN tests on four faces of Fe and Ni, work functions were 0.25 to 1.0 eV too low, and Fe's mean surface energy matched measurement; other magnets' are untested."}, "notes": ["The slab was started in the crystal's magnetic order, and no other was tried at the face.", "The surface stress is rough: in our test on one face of a metal, it went from 0.8 to 1.9 N/m with the mesh and the thickness.", "The moments are sizes, for each element's outermost atoms, however deep those lie. Each is within a sphere whose radius is about 0.4 of its atom's shortest bond, so a change in that bond at the face changes the value by that alone.", "The cut leaves half of one plane on each side, and a face that ends in a whole plane can have very different values.", "The cut breaks 22.7 Mg–O (2.10 to 2.12 Å), 5.0 Zn–O (2.11 to 2.12 Å) and 2.5 Cu–O (2.11 Å) bonds per nm², for the two new faces together.", "The slab's two sides differ, so its energy and stress are their means, and any pair of numbers is in the order of the terminations.", "The slab is bare and stoichiometric. A learned potential (PET-OMat) chose its cut and starting positions, from which r²SCAN relaxed it, with its middle held. A reconstruction may have been missed, and no other thickness was tried.", "The remaining notes are on the crystal's structure and ground state.", "Without a U, r²SCAN can turn an insulating oxide or halide with moments into a metal.", "r²SCAN can give a metal moments that are too large, or that the real one lacks, and can choose the wrong order."], "caution": "The crystal's structure or ground state is in some doubt; see the notes after the results.", "values": {"mean_surface_energy_J_per_m2": 1.71, "work_function_eV": [3.48, 4.13], "mean_tensile_surface_stress_averaged_over_directions_N_per_m": 2.4, "outer_atoms_move_out_from_slab_middle_A": [{"O": 0.02, "Mg": -0.06}, {"Mg": -0.04, "O": 0.0}], "moment_within_spheres_of_topmost_atoms_μB": [{"Cu": 0.58}, {"Cu": 0.6}], "their_moment_within_spheres_in_the_crystal_μB": [{"Cu": 0.63}, {"Cu": 0.63}]}, "structure": {"cell": {"a": 4.22, "c": 8.397}, "sites": [["Cu", "1a", 0, 0, 0], ["Mg", "1c", 0.5, 0.5, 0], ["Mg", "1d", 0.5, 0.5, 0.5], ["Mg", "4i", 0, 0.5, 0.248], ["Zn", "1b", 0, 0, 0.5], ["O", "2e", 0, 0.5, 0.5], ["O", "2f", 0, 0.5, 0], ["O", "2g", 0, 0, 0.2481], ["O", "2h", 0.5, 0.5, 0.25]], "relaxed_in": "r²SCAN", "starting_structure": "a calculated one from the Materials Project", "slab": {"atoms": 96, "thickness_A": 11.3, "surface_cell": {"a": 4.22, "b": 18.8, "gamma": 90.0}}}, "ground_state": {"method": "r²SCAN", "program": "dft", "energy_above_hull_meV_per_atom": 30, "magnetic_order": "antiferromagnetic", "kind_of_order_is_decided_in_this_method": false}, "notes_on_the_results": {"notes": ["Another cut of this face gives 1.66 J/m², as the mean of its two sides.", "The remaining notes are on the crystal's structure and ground state.", "Learned potentials relaxed some other structures of this formula and put them higher, and DFT didn't calculate them, so one may still be lower.", "The magnetic order is undecided, since the lowest states are too close to rank with confidence.", "The Cu ions lie on a symmetry axis and, by a rough count from the net moment, may have their d level partly filled, and no run started from a Jahn–Teller distortion that alternates from ion to ion. So r²SCAN could have missed a gap that needs such a distortion, or an order of the orbitals or charges.", "The ground state's Fermi level lies about 1.2 eV below a gap of about 1.1 eV, with 2 holes between them for every 32 atoms."]}, "run_times": {"this_property": ["The learned potential PET-OMat, first guess at the structure, which DFT may not use (32 atoms): 15 s on 4 vCPUs (Intel Xeon).", "The learned potential PET-OMat, screening and relaxations of candidate slabs, 4 runs: from 42 s (at most 96 atoms, 4 faces) to 3.0 min (at most 161 atoms, 5 faces) on 16 vCPUs (Intel Xeon), summing to 5.6 min.", "r²SCAN relaxation in a fixed cell, 5 runs (spin-polarised, cell with vacuum): from 50 s (32 atoms, 81 k-points, 4 steps) to 6.8 min (96 atoms, 18 k-points, 5 steps) on 16 vCPUs (Intel Xeon), summing to 15 min.", "r²SCAN single point, 8 runs (spin-polarised): from 41 s (32 atoms, 676 k-points) to 4.7 min (96 atoms, 39 k-points, cell with vacuum) on 16 vCPUs, summing to 17 min.", "Together these used 10 vCPU-hours.", "These runs were for 5 cuts of its faces together."]}}